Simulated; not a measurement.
{"formula": "Zr2PdSi2", "space_group": "C2/m", "property": "relaxed structure and formation energy", "method": {"name": "r²SCAN", "program": "dft", "known_error": "On alloys and other crystals with few anions or none in our tests, it missed measured formation enthalpies by 0.05 eV per atom and volumes by 1.5% on average. Its competing phases and elements may have used any of our builds. Put on one zero, their energies agreed within 0.13 meV per atom in nine of ten, but about one magnetic run in fifty ended in another state."}, "notes": ["A learned potential took the relaxation's first steps, and DFT finished it. No distortion of lower symmetry was looked for, except any that an order of spins or orbitals brings, so the crystal may be unstable against one.", "The hull is built from a list of measured and predicted phases of these elements, in the same method. Most of those were relaxed by a learned potential and then loosely by DFT, which in a few left the potential's cell as it was.", "In our tests the cohesive energies of 22 transition metals missed by 0.4 eV per atom on average, and a compound carries its elements' errors in proportion.", "The states at the Fermi level are averaged over about 0.1 eV.", "A label such as Zr1 counts that element's sites, in the structure's order.", "The formation energy is relative to ω-Zr (lower in r²SCAN than its usual form), fcc Pd (ferromagnetic in r²SCAN, unlike the real metal; the moments lower that metal by about 10 meV per Pd atom) and diamond Si.", "Our list of phases has no other structure of this formula, so none was compared."], "values": {"formation_energy_eV_per_atom": -0.983, "energy_above_hull_meV_per_atom": 34, "cohesive_energy_eV_per_atom": 5.95, "band_gap_eV": 0.0, "states_at_fermi_level_per_eV_per_atom": 0.42, "unenhanced_sommerfeld_coefficient_mJ_per_K2_per_mol_of_atoms": 0.98, "density_g_per_cm3": 6.71, "volume_Å3_per_atom": 17.08, "magnetic_order": "none", "dimensions_of_bonding": 3, "is_polar": false, "nearest_neighbours_Å": {"Si–Si": 2.36, "Pd–Si": 2.4, "Zr–Si": 2.73}, "neighbours": {"Zr1": "6 Si (2 at 2.73, 2 at 2.81 and 2 at 2.91 Å), 4 Pd (2 at 2.94, 1 at 3.03 and 1 at 3.10 Å) and 5 Zr (3 at 3.41, 1 at 3.52 and 1 at 3.54 Å) [1 more Si at 3.53 Å]", "Zr2": "6 Si at 2.78 to 2.99 Å, 2 Pd at 3.10 Å and 7 Zr at 3.37 to 3.54 Å", "Pd": "4 Si (2 at 2.40 and 2 at 2.51 Å), 6 Zr (2 at 2.94, 1 at 3.03 and 3 at 3.10 Å) and 2 Pd at 3.06 Å", "Si1": "1 Si at 2.36 Å, 3 Pd (2 at 2.40 and 1 at 2.51 Å) and 5 Zr (3 at 2.81 and 2 at 2.91 Å)", "Si2": "1 Si at 2.41 Å, 1 Pd at 2.51 Å and 7 Zr at 2.73 to 2.99 Å"}, "lowest_mixture_of_other_formulas": [{"formula": "ZrPdSi", "space_group": "Pnma", "share_of_atoms": 0.6, "formation_energy_eV_per_atom": -1.042, "structure_is_from": "the Materials Project"}, {"formula": "ZrSi", "space_group": "Cmcm", "share_of_atoms": 0.4, "formation_energy_eV_per_atom": -0.98, "structure_is_from": "the Materials Project"}], "energy_above_that_mixture_meV_per_atom": 34}, "structure": {"cell": {"a": 10.291, "b": 3.942, "c": 9.557, "beta": 118.23}, "sites": [["Zr", "4i", 0.0102, 0, 0.1831], ["Zr", "4i", 0.1904, 0, 0.601], ["Pd", "4i", 0.2806, 0, 0.1349], ["Si", "4i", 0.3699, 0, 0.932], ["Si", "4i", 0.478, 0, 0.6132]], "relaxed_in": "r²SCAN", "before_relaxation": {"source": "a calculated one from the Alexandria database", "space_group": "C2/m", "cell": {"a": 10.328, "b": 3.959, "c": 9.583, "beta": 118.15}, "sites": [["Zr", "4i", 0.0109, 0, 0.1837], ["Zr", "4i", 0.1903, 0, 0.6014], ["Pd", "4i", 0.2812, 0, 0.136], ["Si", "4i", 0.37, 0, 0.9321], ["Si", "4i", 0.4762, 0, 0.6124]]}}, "notes_on_the_results": {"notes": ["No lower state came from starting with parallel or opposed spins."]}, "run_times": {"relaxation_and_ground_state": ["The learned potential PET-MAD, first guess at the structure, which DFT may not use (10 atoms): 10 s on 4 vCPUs (Intel Xeon).", "r²SCAN single point, 3 runs (10 atoms): from 13 s (225 k-points, light settings) to 15 s (72 k-points, spin-polarised) on 4 vCPUs (AMD EPYC), summing to 42 s.", "r²SCAN single point, 9 runs: from 7 s (10 atoms, 225 k-points, spin-polarised, light settings) to 22 s (20 atoms, 120 k-points, spin-polarised, light settings) on 16 vCPUs (AMD EPYC), summing to 1.9 min.", "r²SCAN relaxation (10 atoms, 240 k-points, 5 steps): 12 s on 16 vCPUs (AMD EPYC).", "r²SCAN single point with band energies (10 atoms, 288 k-points, bands at 348 k-points): 15 s on 16 vCPUs (AMD EPYC).", "Together these used 42 vCPU-minutes."]}}